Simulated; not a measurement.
{"material": "amorphous SiO₂/largely crystalline HfO₂ with an oxide layer of 50% P and 50% V, at 10.9×10¹⁴ cations/cm²", "family": "thinner and thicker dipole layers between amorphous silica and largely crystalline hafnia", "design": {"dopant": "P", "codopant": "V", "share": 50, "cations": 12}, "added_cations_1e14_per_cm2": {"P": 5.44, "V": 5.44}, "method": "Learned potentials made this structure. NEP89 quenched the two films, and PET-MAD relaxed them, and then, with every mass set to 25 u, melted the middle of the stack at 5000 K, held it at 3200 K for 4.5 ps, cooled it to 1400 K in 9 ps and then to 100 K, and relaxed it. r²SCAN at 500 eV (PAW, Γ point, dipole correction) then relaxed it for up to 12 steps, towards 0.12 eV/Å. Atoms tagged 0 stayed where the potentials put them, and those tagged 2 moved as one body. The undoped stacks' and crystalline oxides' values were calculated beforehand in the DFT code, with the same PAW files. A threshold shift is the vacuum step of a blank, which is the same stack with a layer of HfO₂, less this stack's. In trials with P alone, at eight cations a cell, no chain of bonds joined the silica to the hafnia in 3 of 16 cells. The shift of such a cell is that of two separate faces with the oxide between them, and not of a bonded gate stack. The blank's layer has as many cations as this one. What HSE06 adds to the blank is taken from a blank with eight. No cell was tested for whether bonds still join the silica to the hafnia.", "check_against_measurements": "At this dose the method failed its check. With La, Al and Y, mean shifts from the blank were 0.37 V off, where predicting no shift gives 0.29, though the three came out in the measured order. From the stack with no layer, which wasn't the check's zero, they were 0.20 V off. The measured values were interpolated or scaled from other doses, and the other elements and quantities are unchecked at this one. No measured shift was compared for P. No measured shift was compared for V.", "limits": "There is no silicon channel, gate metal or fixed charge, and the layer was put at the interface by hand. The potentials have no explicit long-range electrostatics. PET-MAD's energies favour large dipoles more than r²SCAN's do, so it probably exaggerates differences between layers. The slab's free faces can set its gap. The melt's height is fixed by an assumed volume for each oxide, which the added thickness mostly repeats.", "note": "This is one small glass. Its step scatters from glass to glass by 0.6 to 1.2 V, depending on the layer, so only the mean of many is a prediction. A state's shares are as the DFT code divides it among the atoms, and another division would give other shares.", "zero_of_the_shifts": "The blank only adds HfO₂ to HfO₂, which should shift nothing, yet its vacuum step lies 0.41 ± 0.05 V from that of the stack with no layer, for an unknown cause. So the zero of these shifts is unsure by about that much, and those from the blank were mostly more negative than the measured ones.", "r2SCAN": {"vacuum_step_hafnia_less_silica_eV": -1.185, "slab_gap_eV": 1.291, "highest_filled_state_shares": {"Si": 0.0, "O": 0.94, "Hf": 0.06, "V": 0.0, "P": 0.0}, "lowest_empty_state_shares": {"Si": 0.0, "O": 0.25, "Hf": 0.01, "V": 0.73, "P": 0.01}, "threshold_shift_V": -0.18, "largest_force_left_eV_per_angstrom": 0.072, "dopants": {"P": {"effective_coordination_number": 3.88, "oxygen_bond_angstrom": 1.539, "share_of_its_oxygens_on_Si": 0.04, "share_of_its_oxygens_on_Hf": 0.48}, "V": {"effective_coordination_number": 3.74, "oxygen_bond_angstrom": 1.723, "share_of_its_oxygens_on_Si": 0.04, "share_of_its_oxygens_on_Hf": 0.46}}, "Si_O_Si_bridges": 46, "oxygens_on_one_Si": 3, "O_O_bonds": 0}, "structure_from_the_learned_potentials": {"cell_angstrom": [10.5, 10.5, 32.0], "elements": "Si O O O O Si Si O O O Si O Si O O Si Si O Si Si O O O O O O O Si O O Si O O O O O O O Si O Si Si O O Si O Si O O O O Si O O O O Si O O O Si O O Si O O Si O O Si Si Si O O O O Hf O O Hf Hf O O O O O Hf O O O O O Hf O O O Hf O O O O O O Hf O O Hf Hf Hf O O O O O Hf O O Hf Hf Hf O O Hf O O Hf O O O O Hf Hf O O Hf O Hf O Hf Hf O Hf Hf O O V O V O O O P V P O O O V O O O P V O O O O O O O O O O O P P O O O P O O O V O O", "tags": "111110100100100011010101010011010011110010011010100100100001111001011011112111211211121112121122212211112122121221111112222221212122112222122222111111111111111111111111111111111111111111", "positions_angstrom": [[8.494, 2.447, 13.351], [6.701, 7.628, 11.982], [2.06, 8.467, 10.867], [8.608, 9.148, 12.773], [8.497, 3.704, 12.316], [1.683, 9.349, 5.872], [9.278, 6.651, 9.563], [3.358, 4.165, 8.468], [4.925, 0.256, 5.63], [8.813, 7.846, 10.532], [9.61, 0.079, 6.056], [5.833, 0.377, 8.096], [3.357, 1.975, 11.381], [0.012, 7.313, 8.748], [5.95, 8.423, 5.3], [5.747, 9.278, 8.366], [7.056, 2.385, 9.464], [2.569, 3.299, 11.881], [7.364, 8.308, 6.144], [6.188, 1.203, 12.082], [2.105, 6.207, 7.715], [0.404, 4.573, 12.531], [8.967, 1.576, 5.878], [0.561, 9.803, 12.412], [4.511, 8.769, 7.421], [5.592, 8.962, 9.918], [7.072, 8.589, 7.728], [4.584, 9.181, 5.827], [6.023, 3.487, 9.325], [2.672, 0.552, 11.771], [1.116, 0.447, 8.177], [4.82, 2.028, 12.049], [8.209, 4.13, 6.568], [3.106, 8.949, 5.149], [8.896, 6.401, 12.791], [2.401, 6.129, 12.163], [7.015, 1.792, 13.342], [5.88, 10.136, 12.238], [8.014, 2.541, 6.8], [8.266, 6.064, 8.469], [8.292, 7.744, 12.06], [0.682, 6.831, 7.344], [0.907, 7.991, 6.265], [1.988, 2.206, 18.13], [5.61, 8.714, 11.529], [1.533, 2.036, 8.162], [9.768, 10.143, 13.279], [8.243, 2.182, 8.372], [1.558, 4.927, 10.086], [2.145, 10.183, 7.184], [6.48, 2.259, 6.393], [1.601, 9.979, 11.181], [10.131, 0.107, 7.614], [10.202, 5.732, 6.688], [2.685, 4.514, 17.539], [7.892, 6.78, 5.975], [8.597, 5.654, 6.919], [3.987, 2.076, 7.202], [8.492, 9.428, 5.737], [9.475, 5.347, 10.502], [1.785, 4.703, 11.692], [3.586, 6.552, 9.873], [7.134, 1.393, 10.731], [5.31, 1.259, 6.834], [0.48, 10.253, 5.178], [3.523, 1.9, 9.784], [3.064, 2.584, 8.4], [1.073, 0.009, 9.742], [4.247, 8.052, 12.03], [2.675, 5.5, 9.035], [3.078, 7.276, 11.255], [9.425, 5.017, 12.074], [7.247, 5.326, 23.094], [6.947, 2.462, 22.702], [1.98, 9.281, 25.037], [0.104, 0.254, 23.053], [5.98, 7.119, 19.457], [6.583, 7.005, 17.301], [8.978, 9.281, 25.036], [2.374, 0.364, 19.339], [2.209, 7.019, 22.853], [3.73, 8.954, 26.85], [5.529, 2.927, 20.51], [1.436, 2.792, 22.399], [0.359, 8.004, 22.62], [1.975, 1.308, 24.836], [0.366, 4.176, 21.67], [0.469, 5.434, 23.154], [3.951, 8.035, 23.002], [5.479, 4.029, 25.036], [9.143, 3.26, 21.913], [8.98, 4.033, 25.039], [5.409, 6.528, 22.662], [9.048, 0.701, 20.808], [3.728, 1.262, 26.79], [0.228, 6.514, 26.8], [3.73, 10.394, 25.319], [8.021, 4.335, 19.632], [7.229, 6.513, 26.795], [1.98, 4.032, 25.034], [8.683, 8.534, 21.381], [7.274, 10.418, 23.235], [3.812, 0.1, 23.246], [5.524, 9.518, 22.635], [0.232, 3.703, 26.849], [6.897, 7.864, 23.124], [5.479, 7.808, 26.426], [0.228, 10.396, 25.32], [7.148, 3.978, 21.527], [7.228, 3.703, 26.851], [0.394, 0.125, 19.148], [0.228, 8.956, 26.849], [8.977, 1.309, 24.839], [4.541, 0.977, 19.074], [9.224, 1.108, 18.76], [5.496, 8.185, 21.024], [9.491, 1.215, 13.039], [8.572, 1.385, 22.719], [8.829, 7.149, 22.721], [8.978, 7.809, 26.426], [8.98, 6.56, 24.842], [3.73, 6.512, 26.798], [5.478, 2.557, 26.425], [5.476, 1.308, 24.839], [0.228, 1.262, 26.792], [2.082, 0.993, 22.715], [7.227, 8.954, 26.85], [0.891, 1.478, 15.906], [5.477, 6.556, 24.842], [7.181, 0.79, 18.89], [8.979, 2.557, 26.425], [1.978, 7.81, 26.43], [2.304, 6.929, 17.654], [8.013, 6.824, 19.277], [0.229, 5.148, 25.327], [5.48, 9.279, 25.034], [3.73, 5.146, 25.324], [7.23, 1.261, 26.796], [10.351, 9.541, 21.189], [7.23, 5.144, 25.324], [1.978, 6.56, 24.845], [1.979, 2.557, 26.422], [7.23, 10.395, 25.322], [3.729, 3.703, 26.85], [5.8, 0.958, 16.469], [9.152, 3.762, 16.344], [4.415, 6.128, 18.595], [5.878, 0.201, 18.088], [9.314, 5.808, 21.124], [5.555, 0.496, 21.234], [1.844, 10.169, 21.214], [4.819, 1.614, 20.548], [7.567, 6.925, 16.057], [5.08, 5.389, 14.891], [2.663, 0.127, 17.237], [0.526, 8.137, 19.667], [10.125, 5.439, 18.768], [5.026, 2.578, 16.331], [10.358, 2.815, 19.279], [8.921, 10.197, 17.17], [3.336, 2.17, 15.938], [8.924, 9.19, 16.03], [0.992, 3.849, 18.565], [3.661, 5.489, 23.16], [4.328, 5.318, 13.657], [7.507, 8.812, 15.493], [8.556, 2.628, 17.414], [3.068, 8.951, 19.282], [1.649, 4.428, 19.98], [8.326, 5.32, 16.328], [3.312, 1.69, 20.907], [5.614, 3.973, 15.345], [5.068, 3.172, 17.771], [6.339, 6.315, 14.836], [3.394, 5.831, 17.492], [8.874, 5.611, 19.608], [4.17, 5.983, 16.117], [2.447, 6.778, 20.811], [8.911, 3.089, 14.767], [2.126, 1.461, 16.69], [9.831, 9.778, 14.894], [9.34, 7.752, 16.432], [5.788, 9.079, 18.333], [2.055, 7.606, 19.372], [5.944, 5.643, 20.887], [0.247, 4.019, 16.769]]}, "structure_after_r2SCAN": {"cell_angstrom": [10.5, 10.5, 32.0], "elements": "Si O O O O Si Si O O O Si O Si O O Si Si O Si Si O O O O O O O Si O O Si O O O O O O O Si O Si Si O O Si O Si O O O O Si O O O O Si O O O Si O O Si O O Si O O Si Si Si O O O O Hf O O Hf Hf O O O O O Hf O O O O O Hf O O O Hf O O O O O O Hf O O Hf Hf Hf O O O O O Hf O O Hf Hf Hf O O Hf O O Hf O O O O Hf Hf O O Hf O Hf O Hf Hf O Hf Hf O O V O V O O O P V P O O O V O O O P V O O O O O O O O O O O P P O O O P O O O V O O", "tags": "111110100100100011010101010011010011110010011010100100100001111001011011112111211211121112121122212211112122121221111112222221212122112222122222111111111111111111111111111111111111111111", "positions_angstrom": [[8.604, 2.374, 13.362], [6.75, 7.612, 11.982], [2.152, 8.446, 10.813], [8.719, 8.967, 12.962], [8.624, 3.596, 12.29], [1.683, 9.349, 5.872], [9.291, 6.627, 9.568], [3.358, 4.165, 8.468], [4.925, 0.256, 5.63], [8.878, 7.8, 10.593], [9.61, 0.079, 6.056], [5.833, 0.377, 8.096], [3.403, 1.959, 11.381], [0.012, 7.313, 8.748], [5.95, 8.423, 5.3], [5.747, 9.278, 8.366], [7.088, 2.415, 9.489], [2.648, 3.304, 11.889], [7.364, 8.308, 6.144], [6.259, 1.208, 12.111], [2.105, 6.207, 7.715], [0.482, 4.589, 12.531], [8.967, 1.576, 5.878], [0.603, 9.711, 12.337], [4.511, 8.769, 7.421], [5.625, 8.977, 9.927], [7.072, 8.589, 7.728], [4.584, 9.181, 5.827], [6.069, 3.527, 9.364], [2.689, 0.545, 11.758], [1.116, 0.447, 8.177], [4.862, 1.98, 12.064], [8.209, 4.13, 6.568], [3.106, 8.949, 5.149], [8.907, 6.281, 12.793], [2.539, 6.106, 12.184], [7.076, 1.814, 13.383], [6.008, 10.126, 12.26], [8.014, 2.541, 6.8], [8.266, 6.064, 8.469], [8.339, 7.655, 12.113], [0.682, 6.831, 7.344], [0.907, 7.991, 6.265], [2.659, 2.396, 18.16], [5.682, 8.722, 11.534], [1.533, 2.036, 8.162], [9.873, 10.043, 13.281], [8.243, 2.182, 8.372], [1.581, 4.948, 10.112], [2.145, 10.183, 7.184], [6.48, 2.259, 6.393], [1.658, 9.945, 11.14], [10.131, 0.107, 7.614], [10.202, 5.732, 6.688], [3.158, 4.764, 17.501], [7.892, 6.78, 5.975], [8.597, 5.654, 6.919], [3.987, 2.076, 7.202], [8.492, 9.428, 5.737], [9.508, 5.297, 10.476], [1.866, 4.71, 11.705], [3.635, 6.523, 9.86], [7.182, 1.421, 10.753], [5.31, 1.259, 6.834], [0.48, 10.253, 5.178], [3.546, 1.904, 9.783], [3.064, 2.584, 8.4], [1.098, -0.009, 9.729], [4.304, 8.084, 12.021], [2.675, 5.5, 9.035], [3.168, 7.266, 11.243], [9.489, 4.946, 12.045], [8.032, 5.592, 23.12], [7.695, 2.722, 22.756], [2.744, 9.562, 25.106], [0.86, 0.562, 23.105], [6.605, 7.235, 19.522], [7.164, 6.87, 17.418], [9.742, 9.562, 25.105], [3.111, 0.601, 19.422], [2.98, 7.318, 22.943], [4.494, 9.236, 26.919], [6.392, 3.078, 20.434], [2.243, 3.08, 22.401], [1.125, 8.288, 22.72], [2.74, 1.59, 24.905], [1.11, 4.46, 21.753], [1.167, 5.721, 23.23], [4.72, 8.308, 23.057], [6.243, 4.311, 25.105], [9.914, 3.503, 21.964], [9.744, 4.314, 25.108], [6.169, 6.774, 22.732], [9.736, 0.93, 20.851], [4.493, 1.543, 26.859], [0.992, 6.795, 26.87], [4.495, 10.675, 25.388], [8.737, 4.579, 19.67], [7.993, 6.794, 26.864], [2.744, 4.314, 25.103], [9.454, 8.769, 21.457], [8.043, 10.681, 23.301], [4.592, 0.374, 23.304], [6.303, 9.763, 22.693], [0.996, 3.984, 26.918], [7.662, 8.117, 23.185], [6.243, 8.09, 26.495], [0.992, 10.677, 25.389], [7.908, 4.21, 21.576], [7.992, 3.984, 26.92], [1.128, 0.324, 19.258], [0.992, 9.238, 26.918], [9.741, 1.59, 24.908], [5.302, 1.118, 19.106], [9.911, 1.181, 18.795], [6.246, 8.363, 21.074], [9.499, 1.083, 12.99], [9.326, 1.638, 22.781], [9.596, 7.374, 22.779], [9.742, 8.09, 26.496], [9.744, 6.842, 24.911], [4.494, 6.794, 26.867], [6.242, 2.839, 26.494], [6.241, 1.589, 24.908], [0.993, 1.544, 26.861], [2.87, 1.284, 22.782], [7.991, 9.235, 26.919], [1.452, 1.488, 16.07], [6.241, 6.837, 24.911], [7.881, 0.658, 18.846], [9.743, 2.839, 26.494], [2.742, 8.091, 26.499], [2.884, 7.185, 17.726], [8.679, 7.065, 19.341], [0.994, 5.429, 25.396], [6.244, 9.561, 25.103], [4.494, 5.428, 25.394], [7.994, 1.543, 26.866], [11.101, 9.804, 21.297], [7.994, 5.426, 25.393], [2.742, 6.842, 24.914], [2.743, 2.839, 26.491], [7.994, 10.677, 25.392], [4.493, 3.985, 26.919], [6.378, 1.145, 16.491], [9.617, 3.728, 16.282], [4.921, 6.276, 18.706], [6.514, 0.245, 18.046], [10.115, 6.064, 21.091], [6.345, 0.698, 21.264], [2.605, 10.447, 21.304], [5.623, 1.804, 20.544], [8.089, 6.936, 16.12], [5.528, 5.625, 14.92], [3.358, 0.28, 17.342], [1.233, 8.341, 19.799], [10.757, 5.659, 18.664], [5.55, 2.729, 16.284], [10.95, 2.98, 19.15], [9.717, 10.143, 17.295], [3.876, 2.274, 15.909], [9.47, 9.2, 16.138], [1.552, 4.08, 18.512], [4.419, 5.772, 23.24], [4.722, 5.658, 13.719], [7.969, 8.903, 15.84], [9.076, 2.663, 17.448], [3.742, 9.151, 19.42], [2.196, 4.622, 19.953], [8.832, 5.316, 16.233], [4.13, 1.939, 20.94], [6.028, 4.176, 15.293], [5.512, 3.346, 17.715], [6.823, 6.51, 14.879], [3.931, 6.056, 17.557], [9.575, 5.859, 19.61], [4.734, 6.215, 16.212], [3.127, 6.937, 20.924], [9.163, 2.973, 14.752], [2.734, 1.57, 16.777], [10.174, 9.823, 14.887], [9.891, 7.724, 16.355], [6.285, 9.126, 18.266], [2.746, 7.797, 19.485], [6.608, 5.806, 20.956], [0.703, 4.02, 16.669]]}, "run_times": ["melt and quench of 2 cells with the learned potential PET-MAD, 64 runs (186 atoms): 2,482 to 6,458 s each on 4 vCPUs (AMD EPYC, Intel Xeon).", "r²SCAN relaxation, 127 runs (186 atoms): 178 to 1,046 s each on 16 vCPUs (AMD EPYC, Intel Xeon).", "HSE06 single point, 4 runs (186 atoms): 775 to 1,343 s each on 16 vCPUs (AMD EPYC, Intel Xeon)."]}